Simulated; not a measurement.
{"formula": "V2C", "space_group": "Pbcn", "property": "relaxed structure and ground state", "method": {"name": "r²SCANh", "program": "dft", "in_general": "The crystal is relaxed with density functional theory in a plane-wave PAW code, using r²SCANh, a hybrid of r²SCAN with a tenth of exact exchange, with spin. DFT starts from a learned potential's guess (PET-MAD or PET-OMat) where that lies near the starting structure, and from the starting structure too where the guess goes far. A few collinear magnetic orders are tried wherever a moment survives, and the relaxation keeps the starting symmetry unless such an order lowers it. All this is at 0 K, for perfectly ordered crystals, without zero-point energy, spin–orbit coupling, a Hubbard U or long-range dispersion forces. Here r²SCAN relaxes each crystal first and searches its magnetic orders. r²SCANh then relaxes it again on a coarser k-mesh, and its energy is corrected to the usual mesh by the change that r²SCAN shows between the two. That leaves an error of about 2 meV per atom in an insulator, and up to 20 in a metal. Where both functionals give a crystal no moments and a gap of over 0.15 eV, and r²SCAN shows that the coarser mesh displaces its structure, that is corrected in the same way."}, "notes": ["r²SCANh began from r²SCAN's result, and ran on a coarser k-mesh. Its energy is corrected to the usual mesh by the change that r²SCAN shows between the two, which in a metal leaves it uncertain by 5 to 20 meV per atom."], "structure": {"cell": {"a": 4.464, "b": 5.766, "c": 4.963}, "sites": [["V", "8d", 0.2385, 0.1155, 0.0752], ["C", "4c", 0, 0.3762, 0.25]], "relaxed_in": "r²SCANh", "starting_structure": "a measured one from the Crystallography Open Database", "before_relaxation": {"space_group": "Pbcn", "cell": {"a": 4.567, "b": 5.744, "c": 5.026}, "sites": [["V", "8d", 0.247, 0.132, 0.079], ["C", "4c", 0, 0.38, 0.25]]}}, "values": {"volume_Å3_per_atom": 10.65, "density_g_per_cm3": 5.92, "band_gap_eV": 0.0, "magnetic_order": "none"}, "measured": ["Measured at an unlisted temperature: a = 4.567 Å, b = 5.744 Å and c = 5.026 Å (Dopovidi Akademii Nauk Ukrains'koi RSR, Seriya A: Fiziko-Matematichni Ta Tekhnichni Nauki 41, 387, 1979; COD 1533881). The relaxed volume is 3.1% smaller. In the measured cell, the relaxed fractional coordinates put every atom within 0.11 Å of its measured place."], "notes_on_the_results": {"notes": ["Relaxed V₂C: space group Pbcn, 12 atoms in the primitive cell, 10.65 Å³ per atom, 5.92 g/cm³", "Neighbours: V has 3 C (1 at 1.99, 1 at 2.00 and 1 at 2.04 Å) and 12 V at 2.62 to 2.93 Å. C has 6 V (2 at 1.99, 2 at 2.00 and 2 at 2.04 Å) [CV₆ octahedron, angles 85 to 93°].", "Formation energy: −0.613 eV per atom, from bcc V (space group Im-3m) and graphite (space group P6_3/mmc).", "Magnetism: no moments. No lower state with moments came from a search in r²SCAN, or from a start with high spins in r²SCANh.", "r²SCAN had relaxed the crystal to 10.79 Å³ per atom.", "Band gap (r²SCANh): none, so it is a metal."]}, "run_times": {"this_calculation": ["r²SCAN single point, 11 runs (12 atoms): from 6 s (108 k-points) to 41 s (252 k-points, spin-polarised, light settings) on 4 vCPUs, summing to 4.3 min.", "r²SCAN single point, 2 runs (12 atoms, 252 k-points, spin-polarised, light settings): 8 to 9 s each on 16 vCPUs (Intel Xeon).", "r²SCAN relaxation (12 atoms, 300 k-points, 7 steps): 12 s on 16 vCPUs (Intel Xeon).", "r²SCANh single point, 3 runs (12 atoms, 108 k-points): from 1.7 min to 4.8 min (spin-polarised) on 16 vCPUs, summing to 11 min.", "r²SCANh relaxation (12 atoms, 108 k-points, 7 steps): 11 min on 16 vCPUs (Intel Xeon).", "Together these used 6.3 vCPU-hours."]}}